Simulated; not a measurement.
{"reaction": "BiH2(OMe) → BiH3 + HCHO", "what": "β-Hydride elimination from OMe in dihydrido(methoxo)bismuth, in the gas", "ligands": {"OMe": "methoxo"}, "about": "Each species is calculated as one uncharged molecule in vacuum, in its lowest form found, whatever its form in a real solid, liquid or vapour. Molecules are chosen to fill series, and some have never been made.", "series": ["β-Hydride elimination from OMe in MH2(OMe), in the gas", "β-Hydride elimination from X in BiH2X, in the gas"], "method": {"program": "The DFT code, in Gaussian basis sets, with all electrons and scalar relativity (X2C).", "structures": "Shapes, conformers and spins were searched with the learned potential OrbMol-v2. The lowest few of each spin were then relaxed in PBE0-D3(BJ), which also gave the harmonic vibrations. That used x2c-TZVPPall on C and H, and the energies' basis on other atoms.", "energies": "Single points on those structures, each with a search for lower electronic states, in x2c-TZVPPall (quadruple zeta from K on) with added diffuse functions, and with no counterpoise correction. Open shells are unrestricted, and so is a singlet where that lowers it. Each species has the spin that is lowest in ωB97M-V, which is the main method. ωB97M(2) is a double hybrid.", "CCSD(T)": "On restricted Hartree–Fock orbitals, in x2c-TZVPPall, plus MP2's change on going to x2c-QZVPPall with added diffuse functions. Hf to Hg instead have cc-pwCVTZ-PP and cc-pwCVQZ-PP, with core potentials. The valence is correlated, with any shells just under it, and the rest is frozen. It isn't extrapolated to a complete basis.", "thermal_terms": "An ideal gas at 1 bar, of rigid rotors with PBE0-D3(BJ)'s unscaled harmonic vibrations. The entropy of modes under about 100 cm⁻¹ is damped by Grimme's formula. Only one conformer counts, so entropies and free energies of floppy molecules are rough. All the methods share these terms, and the spin–orbit shift.", "charges_and_bond_orders": "Intrinsic charges and spin populations come from the DFT code's own form of intrinsic atomic orbitals, and bond orders are Wiberg–Mayer indices in similar orbitals.", "spin_orbit_coupling": "Its shift is that of self-consistent two-component PBE0, in a triple-zeta basis with spin–orbit core potentials on heavy atoms. A light degenerate radical has its first-order lowering instead, and a free F, Cl or Br atom has its hydride's shift plus that lowering (an atom's from the DFT code's built-in PBE atom)."}, "check_against_measurements": "This kind of step is unchecked, as the check had no such case. On 16 measured enthalpies of reductive elimination (of H2, CH4, SiH4 or a halogen, mostly from groups 13 and 14), ωB97M-V is off by a mean of 11 kJ/mol (3.7%), and passes the marks that were set beforehand.", "check_of_the_search": "Of 139 random reactions that were searched again, with 2.5 times the effort and other random starts, 0 of 263 species and 2 of 32 saddles came out over 4 kJ/mol lower. The largest fall in a barrier was 41 kJ/mol (13%). The reaction enthalpies moved by a mean of 0.1 kJ/mol (0.04%). That leaves out 1 whose repeat hadn't ended.", "products_less_reactants": {"enthalpy_at_298_K_kJ_per_mol": {"ωB97M-V": 78.7, "PBE0-D3(BJ)": 86.6, "r²SCAN-D4": 89.2, "ωB97M(2)": 80.8, "CCSD(T)": 76.5}, "agreement": "The 5 values agree on its sign. They span 13 kJ/mol, or 16% of ωB97M-V's.", "its_parts_kJ_per_mol": {"ωB97M-V electronic energy": 100.4, "spin–orbit shift": -1.5, "PBE0-D3(BJ) zero-point energy": -24.4, "heating to 298 K": 4.2}, "PBE0-D3(BJ)_entropy_at_298_K_J_per_mol_K": 142, "ωB97M-V_Gibbs_energy_at_1_bar_kJ_per_mol": {"298 K": 37, "500 K": 8, "700 K": -20}, "D3(BJ)_dispersion's_part_of_PBE0's_value_kJ_per_mol": 6.2}, "barrier": {"path": "One step, in the reactant's spin, in which a hydrogen moves from the ligand's β carbon to the centre, through a four-membered ring. No other mechanism was searched, and one may be faster.", "search": "It's the lowest found in 16 tries with the learned potential OrbMol-v2, refined in PBE0-D3(BJ). It was followed downhill to both sides in PBE0-D3(BJ) too.", "check_against_measurements": "This reaction counts as unchecked, as the check had too few cases like it. A check on 9 measured activation energies (of β-hydride elimination from alkyls of B, Al and Ga, and of the decay of SiH4, Si2H6 and GeH4) missed its marks, as only 5 gave a saddle in PBE0. With ωB97M-V added for such saddles, 9 of the same cases give one, and ωB97M-V is off by a mean of 10 kJ/mol (6.3%), and most on Si2H6, whose saddle lies under its products. Its changes between like molecules are 83% off, and too few are clear for a verdict.", "from_the_separate_reactants_to_the_saddle_without_tunnelling": {"enthalpy_at_298_K_kJ_per_mol": {"ωB97M-V": 213.1, "PBE0-D3(BJ)": 204.1, "r²SCAN-D4": 201.9, "ωB97M(2)": 218.6, "CCSD(T)": 217.5}, "agreement": "The 5 values agree on its sign. They span 17 kJ/mol, or 8% of ωB97M-V's.", "its_parts_kJ_per_mol": {"ωB97M-V electronic energy": 232.6, "spin–orbit shift": -2.8, "PBE0-D3(BJ) zero-point energy": -15.7, "heating to 298 K": -1.0}, "PBE0-D3(BJ)_entropy_at_298_K_J_per_mol_K": -1, "ωB97M-V_Gibbs_energy_at_1_bar_kJ_per_mol": {"298 K": 214, "500 K": 214, "700 K": 214}, "D3(BJ)_dispersion's_part_of_PBE0's_value_kJ_per_mol": -0.3}, "saddle_in_PBE0-D3(BJ)": {"imaginary_wavenumber_cm⁻¹": 878, "breaking": [{"bond": "C–H", "length_Å": 1.315, "order": 0.55}, {"bond": "Bi–O", "length_Å": 2.43, "order": 0.17}], "forming": [{"bond": "Bi–H", "length_Å": 1.999, "order": 0.3}], "moving_hydrogen's_intrinsic_charge_e": -0.02, "centre's_intrinsic_charge_e": 0.84, "atoms_Å": "Bi 0.000 0.000 0.000; H -0.568 0.223 1.763; H 0.489 1.714 0.076; C 2.561 -0.538 0.037; O 2.129 -0.223 -1.151; H 1.590 -0.843 0.869; H 3.026 0.248 0.661; H 3.090 -1.501 0.173"}}, "rates": {"method": "Transition-state theory for this one path, with no tunnelling or recrossing. It's capped where the step or its reverse would outrun the collisions of hard spheres 5 Å across. It's the forward rate alone, in the high-pressure limit, so a small molecule at a reactor's pressure can be far slower, and a surface far faster. The rates aren't checked against measurements, and an error of 10 kJ/mol changes one 8-fold at 300 °C. The methods share their entropies, whose error can be tenfold too, and isn't in the spread.", "200 °C": {"log10_of_the_rate_per_s": {"ωB97M-V": -10.6, "PBE0-D3(BJ)": -9.6, "r²SCAN-D4": -9.4, "ωB97M(2)": -11.2, "CCSD(T)": -11.1}, "spread_across_methods_in_powers_of_ten": 1.8, "in_ωB97M-V": {"set_by": "the saddle", "ΔH_kJ_per_mol": 213, "log10_of_the_prefactor_of_exp(−ΔH/RT)_per_s": 12.9}}, "300 °C": {"log10_of_the_rate_per_s": {"ωB97M-V": -6.4, "PBE0-D3(BJ)": -5.6, "r²SCAN-D4": -5.4, "ωB97M(2)": -6.9, "CCSD(T)": -6.8}, "spread_across_methods_in_powers_of_ten": 1.5, "in_ωB97M-V": {"set_by": "the saddle", "ΔH_kJ_per_mol": 212, "log10_of_the_prefactor_of_exp(−ΔH/RT)_per_s": 12.9}}, "400 °C": {"log10_of_the_rate_per_s": {"ωB97M-V": -3.5, "PBE0-D3(BJ)": -2.8, "r²SCAN-D4": -2.6, "ωB97M(2)": -3.9, "CCSD(T)": -3.8}, "spread_across_methods_in_powers_of_ten": 1.3, "in_ωB97M-V": {"set_by": "the saddle", "ΔH_kJ_per_mol": 212, "log10_of_the_prefactor_of_exp(−ΔH/RT)_per_s": 13.0}}}, "species": [{"species": "BiH2(OMe)", "name": "dihydrido(methoxo)bismuth", "formula": "CH5BiO", "spin": "singlet", "starts_relaxed": {"by the learned potential": 24, "by DFT, until clearly higher": 3}, "in_PBE0-D3(BJ)": {"bonds_to_the_centre": [{"ligand": "H", "count": 2, "distances_Å": {"Bi–H": 1.802}, "bond_order": 0.95, "relaxed_force_constant_N_per_m": 187, "ligand's_intrinsic_charge_e": -0.13}, {"ligand": "OMe", "count": 1, "distances_Å": {"Bi–O": 2.064}, "bond_order": 0.76, "relaxed_force_constant_N_per_m": 270, "ligand's_intrinsic_charge_e": -0.47}], "angles_degrees": {"H–Bi–H": [89], "H–Bi–O": [94]}, "centre's_charge_e": {"intrinsic": 0.73, "Bader": 1.2}, "dipole_moment_D": 1.59, "highest_filled_level_eV": -7.48, "orbital_gap_eV": 6.23, "zero_point_energy_kJ_per_mol": 141.2, "entropy_at_298_K_J_per_mol_K": 318, "strongest_harmonic_infrared_bands_[cm⁻¹,km/mol]": [[504, 78], [1106, 150], [1783, 507], [2980, 72], [3032, 43]], "atoms_Å": "Bi 0.000 0.000 0.000; H -0.037 -1.079 1.443; H 0.355 1.387 1.095; C 2.900 -0.375 0.645; O 1.986 -0.376 -0.420; H 2.944 0.597 1.153; H 3.892 -0.595 0.241; H 2.660 -1.138 1.398"}}, {"species": "BiH3", "name": "bismuth trihydride", "formula": "H3Bi", "spin": "singlet", "starts_relaxed": {"by the learned potential": 16, "by DFT, until clearly higher": 3}, "in_PBE0-D3(BJ)": {"bonds_to_the_centre": [{"ligand": "H", "count": 3, "distances_Å": {"Bi–H": 1.785}, "bond_order": 0.99, "relaxed_force_constant_N_per_m": 199, "ligand's_intrinsic_charge_e": -0.1}], "angles_degrees": {"H–Bi–H": [90]}, "centre's_charge_e": {"intrinsic": 0.28, "Bader": 0.84}, "dipole_moment_D": 1.04, "highest_filled_level_eV": -7.7, "orbital_gap_eV": 7.14, "zero_point_energy_kJ_per_mol": 46.7, "entropy_at_298_K_J_per_mol_K": 241, "strongest_harmonic_infrared_bands_[cm⁻¹,km/mol]": [[755, 44], [775, 25], [1829, 207], [1839, 478]], "atoms_Å": "Bi 0.000 0.000 0.000; H 1.540 -0.833 -0.344; H 0.886 1.495 0.410; H 0.079 -0.530 1.702"}}, {"species": "HCHO", "name": "formaldehyde", "formula": "CH2O", "smiles": "C=O", "spin": "singlet"}], "run_times": ["search over shapes, conformers and spins, with the learned potential OrbMol-v2, 3 runs (4 to 8 atoms): 12 to 46 s each on 4 vCPUs (AMD EPYC, Intel Xeon).", "PBE0-D3(BJ) relaxations and vibrations, in the DFT code, 3 runs (4 to 8 atoms): 8 to 245 s each on 4 vCPUs (AMD EPYC).", "single points in four functionals, with PBE0's charges and bond orders, in the DFT code, 4 runs (4 to 8 atoms): 11 to 95 s each on 4 vCPUs (AMD EPYC).", "PBE0 single points without and with spin–orbit coupling, in the DFT code, 4 runs (4 to 8 atoms): 3 to 11 s each on 4 vCPUs (AMD EPYC).", "CCSD(T) in a triple-zeta basis, and MP2 in a quadruple-zeta one, in the DFT code, 3 runs (4 to 8 atoms): 10 to 25 s each on 8 vCPUs (AMD EPYC).", "CCSD(T) in a triple-zeta basis, and MP2 in a quadruple-zeta one, in the DFT code (4 atoms): 4 s on 4 vCPUs (AMD EPYC).", "search for the saddle point, with the learned potential OrbMol-v2 (8 atoms): 66 s on 4 vCPUs (AMD EPYC).", "PBE0-D3(BJ) saddle search and vibrations, in the DFT code (8 atoms): 360 s on 4 vCPUs (AMD EPYC)."]}